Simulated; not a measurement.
{"material": "amorphous SrTiO₃", "defect": "C in place of O", "method": "These results are calculated by density functional theory, in the hybrid HSE06 unless a key names another functional. The film is modelled by 6 periodic cells, with no surface, which were chosen from 8 for a low energy and a wide gap. First the learned potential PET-MAD-S 1.6 quenched them from the melt at about 60 K/ps, with springs to keep hot anions from pairing. r²SCAN then aged each by keeping whichever of over 100 local disturbances lowered it, and r²SCAN+rVV10 relaxed it to zero stress. Plain r²SCAN then relaxed its atoms once more. Each site is a random O atom of a cell. The film only relaxes about the defect, and isn't melted or annealed with it, so an impurity that was there during growth may be bonded otherwise. Our plane-wave PAW DFT code relaxed each charge at fixed volume and spin, first in r²SCAN (500 eV) from distorted starts and from the neighbouring charges' structures, and then in HSE06 (450 eV) from the best of those, at Γ. Spin–orbit coupling and zero-point motion are left out. Charged cells have Kumagai and Oba's correction, and vertical levels that of Gake et al., both in our own code, with the film's dielectric constants from perturbation theory in r²SCAN, at Γ in one to three of its cells.", "known_error": "In our tests, mostly on vacancies, H and main-group guests in oxides and nitrides, a site's thermodynamic level in HSE06 moved by 0.05 eV in VASP at the same structures (root mean square), by 0.2 in a cell four times as large, and by 0.2 with 60% more starts, which moved a mean of six sites by 0.1. Most hardly moved, and a few by 1 eV or more. Those starts moved HSE06's vertical levels by 0.4 eV, and formation energies in both HSE06 and r²SCAN by 0.2, apart from two sites in Si₃N₄. Where we compared them, HSE06's gaps of such cells lay from about 1.5 eV under measured ones (SiO₂ and AlN) to about 1 over (Nb₂O₅), so whether a level near an edge is in a real film's gap isn't settled.", "check_against_measurements": "In HSE06, eleven vertical levels in amorphous oxides were 0.9 eV from measured absorption, photoemission and detrapping energies (root mean square), which misses our bar of 0.6, though an absorption also has the attraction that these leave out. The error in a change was 1.2 eV, against 2.1 for predicting none. HSE06's thermodynamic levels in two silicate glasses failed against redox potentials in melts: under 80% of pairs were in order, and changes were worse than predicting none. A melt compensates each charge and these cells don't, and the errors follow the defect's charge, by about 1 eV for each unit.", "definitions": "A level is the Fermi level at which two relaxed charges are equal in energy, whatever barrier lies between them. A vertical level keeps the atoms of its first charge, and has no attraction between electron and hole. Each method's edges are its own highest filled and lowest empty levels of the same cell with nothing added. They can be tail states, and they and the film's own traps can lie on the miscoordinated atoms that a fast quench leaves. U is the level at which a charge gains an electron less that at which it loses one. It is given only at sites where every carrier is on or beside the defect, so its mean needn't be the difference of the mean levels. A carrier counts as spread if under about half of it lies in a sphere of 15 atoms' volume. So small a cell can't hold a shallow, hydrogen-like state. A state with no unpaired electron is spin-restricted. Each method has its own state of each charge, which is the lowest that it found, except that one with a spread carrier has to be 0.7 eV lower to count, and one with a carrier trapped elsewhere 0.5 eV. Charges that weren't tried can be lower, as the film itself can trap further carriers. A bond is any contact within 0.45 Å of the covalent radii's sum that no third atom bridges at over 80°. Formation energies have the Fermi level at the method's own valence edge, and exchange atoms with graphite and O₂ molecules. They leave out what the glass itself gained, where undoing the defect shows a gain.", "charges_tried": ["+2", "+1", "0", "−1", "−2"], "sites": 6, "levels": [{"charges": "+2/+1", "above_valence_edge_in_hse06_ev": {"mean": 2.97, "standard_deviation": 0.23, "sites": 6}, "below_conduction_edge_in_hse06_ev": {"mean": 1.83, "standard_deviation": 0.33, "sites": 6}, "above_valence_edge_by_site_in_hse06_ev": [3.25, 2.93, 3.06, 3.15, 2.59, 2.86], "above_valence_edge_in_r2scan_ev": {"mean": 2.13, "standard_deviation": 0.2, "sites": 6}}, {"charges": "+1/0", "above_valence_edge_in_hse06_ev": {"mean": 3.3, "standard_deviation": 0.16, "sites": 6}, "below_conduction_edge_in_hse06_ev": {"mean": 1.51, "standard_deviation": 0.16, "sites": 6}, "above_valence_edge_by_site_in_hse06_ev": [3.44, 3.54, 3.14, 3.19, 3.2, 3.28], "above_valence_edge_in_r2scan_ev": {"mean": 2.5, "standard_deviation": 0.11, "sites": 6}}, {"charges": "0/−1", "above_valence_edge_in_hse06_ev": {"mean": 3.66, "standard_deviation": 0.34, "sites": 6}, "below_conduction_edge_in_hse06_ev": {"mean": 1.15, "standard_deviation": 0.32, "sites": 6}, "above_valence_edge_by_site_in_hse06_ev": [3.65, 3.4, 3.68, 3.86, 4.17, 3.19], "above_valence_edge_in_r2scan_ev": {"mean": 2.72, "standard_deviation": 0.33, "sites": 6}, "notes_on_hse06": ["At 2 of the 6 sites neither charge is the lowest anywhere in the gap."]}, {"charges": "−1/−2", "above_valence_edge_in_hse06_ev": {"mean": 3.31, "standard_deviation": 0.17, "sites": 6}, "below_conduction_edge_in_hse06_ev": {"mean": 1.5, "standard_deviation": 0.21, "sites": 6}, "above_valence_edge_by_site_in_hse06_ev": [3.09, 3.35, 3.38, 3.12, 3.51, 3.38], "above_valence_edge_in_r2scan_ev": {"mean": 2.6, "standard_deviation": 0.16, "sites": 6}}, {"charges": "+1/−1", "above_valence_edge_in_hse06_ev": {"mean": 3.48, "standard_deviation": 0.15, "sites": 6}, "below_conduction_edge_in_hse06_ev": {"mean": 1.33, "standard_deviation": 0.12, "sites": 6}, "above_valence_edge_by_site_in_hse06_ev": [3.54, 3.47, 3.41, 3.53, 3.69, 3.24], "above_valence_edge_in_r2scan_ev": {"mean": 2.61, "standard_deviation": 0.15, "sites": 6}}, {"charges": "0/−2", "above_valence_edge_in_hse06_ev": {"mean": 3.48, "standard_deviation": 0.2, "sites": 6}, "below_conduction_edge_in_hse06_ev": {"mean": 1.32, "standard_deviation": 0.2, "sites": 6}, "above_valence_edge_by_site_in_hse06_ev": [3.37, 3.38, 3.53, 3.49, 3.84, 3.29], "above_valence_edge_in_r2scan_ev": {"mean": 2.66, "standard_deviation": 0.21, "sites": 6}}, {"charges": "+1/−2", "above_valence_edge_in_hse06_ev": {"mean": 3.42, "standard_deviation": 0.11, "sites": 6}, "below_conduction_edge_in_hse06_ev": {"mean": 1.39, "standard_deviation": 0.11, "sites": 6}, "above_valence_edge_by_site_in_hse06_ev": [3.39, 3.43, 3.4, 3.39, 3.63, 3.29], "above_valence_edge_in_r2scan_ev": {"mean": 2.61, "standard_deviation": 0.12, "sites": 6}}], "vertical_levels": [{"from_charge": "+2", "to_charge": "+1", "above_valence_edge_in_hse06_ev": {"mean": 4.1, "standard_deviation": 0.22, "sites": 4}, "below_conduction_edge_in_hse06_ev": {"mean": 0.71, "standard_deviation": 0.4, "sites": 4}, "above_valence_edge_by_site_in_hse06_ev": [null, 4.07, 4.38, null, 3.84, 4.11], "notes_on_hse06": ["At 2 of the 6 sites there is no value, as a carrier lay away from the defect, the orbital nearest the gap wasn't the defect's, the changed state wasn't found on it, or a calculation failed. The mean leaves such sites out."]}, {"from_charge": "+1", "to_charge": "+2", "above_valence_edge_in_hse06_ev": {"mean": 1.54, "standard_deviation": 0.23, "sites": 6}, "below_conduction_edge_in_hse06_ev": {"mean": 3.27, "standard_deviation": 0.18, "sites": 6}, "above_valence_edge_by_site_in_hse06_ev": [1.78, 1.74, 1.13, 1.55, 1.54, 1.49]}, {"from_charge": "+1", "to_charge": "0", "above_valence_edge_in_hse06_ev": {"mean": 4.45, "standard_deviation": 0.24, "sites": 5}, "below_conduction_edge_in_hse06_ev": {"mean": 0.39, "standard_deviation": 0.17, "sites": 5}, "above_valence_edge_by_site_in_hse06_ev": [4.55, 4.67, 4.28, 4.11, 4.64, null], "notes_on_hse06": ["At 1 of the 6 sites there is no value, as a carrier lay away from the defect, the orbital nearest the gap wasn't the defect's, the changed state wasn't found on it, or a calculation failed. The mean leaves such sites out."]}, {"from_charge": "0", "to_charge": "+1", "above_valence_edge_in_hse06_ev": {"mean": 2.15, "standard_deviation": 0.16, "sites": 6}, "below_conduction_edge_in_hse06_ev": {"mean": 2.65, "standard_deviation": 0.14, "sites": 6}, "above_valence_edge_by_site_in_hse06_ev": [2.35, 2.29, 1.94, 2.2, 2.1, 2.04]}, {"from_charge": "0", "to_charge": "−1", "above_valence_edge_in_hse06_ev": {"mean": 5.25, "sites": 1}, "below_conduction_edge_in_hse06_ev": {"mean": -0.28, "sites": 1}, "above_valence_edge_by_site_in_hse06_ev": [null, null, null, null, 5.25, null], "notes_on_hse06": ["At 5 of the 6 sites there is no value, as a carrier lay away from the defect, the orbital nearest the gap wasn't the defect's, the changed state wasn't found on it, or a calculation failed. The mean leaves such sites out.", "At 1 of the 6 sites it lies within the conduction band."]}, {"from_charge": "−1", "to_charge": "0", "above_valence_edge_in_hse06_ev": {"mean": 1.74, "standard_deviation": 0.15, "sites": 6}, "below_conduction_edge_in_hse06_ev": {"mean": 3.06, "standard_deviation": 0.2, "sites": 6}, "above_valence_edge_by_site_in_hse06_ev": [1.52, 1.81, 1.65, 1.97, 1.72, 1.77]}, {"from_charge": "−1", "to_charge": "−2", "above_valence_edge_in_hse06_ev": {"mean": 4.5, "standard_deviation": 0.13, "sites": 6}, "below_conduction_edge_in_hse06_ev": {"mean": 0.31, "standard_deviation": 0.18, "sites": 6}, "above_valence_edge_by_site_in_hse06_ev": [4.5, 4.34, 4.43, 4.61, 4.68, 4.42]}, {"from_charge": "−2", "to_charge": "−1", "above_valence_edge_in_hse06_ev": {"mean": 2.15, "standard_deviation": 0.26, "sites": 6}, "below_conduction_edge_in_hse06_ev": {"mean": 2.66, "standard_deviation": 0.28, "sites": 6}, "above_valence_edge_by_site_in_hse06_ev": [1.88, 2.37, 2.35, 1.77, 2.33, 2.19]}], "u_by_charge_in_hse06_ev": {"+1": {"mean": 0.32, "standard_deviation": 0.26, "sites": 6}, "0": {"mean": 0.36, "standard_deviation": 0.44, "sites": 6}, "−1": {"mean": -0.35, "standard_deviation": 0.37, "sites": 6}}, "states_in_hse06": [{"charge": "+2", "sites_by_where_its_carriers_lie": {"on or beside the defect": 6}, "sites_where_it_is_the_lowest_of_the_charges_tried_somewhere_in_the_gap": 6, "sites_by_unpaired_electrons": {"0": 5, "2": 1}, "sites_by_element_with_most_spin": {"C": 1}, "sites_with_a_new_bond_between_anions": {"C–O": 6}, "spin_on_the_added_C_where_the_state_has_unpaired_electrons": {"mean": 0.94, "sites": 1}, "bonds_of_the_added_C": {"Ti": {"mean_number": 1.5, "mean_length_angstrom": 2.11}, "O": {"mean_number": 1.3, "mean_length_angstrom": 1.33}, "Sr": {"mean_number": 1.3, "mean_length_angstrom": 2.87}}, "formation_energy_in_r2scan_ev": {"mean": 3.27, "standard_deviation": 0.49, "sites": 6}}, {"charge": "+1", "sites_by_where_its_carriers_lie": {"on or beside the defect": 6}, "sites_where_it_is_the_lowest_of_the_charges_tried_somewhere_in_the_gap": 6, "sites_by_unpaired_electrons": {"1": 6}, "sites_by_element_with_most_spin": {"C": 6}, "sites_with_a_new_bond_between_anions": {"C–O": 6}, "spin_on_the_added_C_where_the_state_has_unpaired_electrons": {"mean": 0.57, "standard_deviation": 0.08, "sites": 6}, "bonds_of_the_added_C": {"Ti": {"mean_number": 1.7, "mean_length_angstrom": 2.09}, "Sr": {"mean_number": 1.2, "mean_length_angstrom": 2.71}, "O": {"mean_number": 1.0, "mean_length_angstrom": 1.34}}, "formation_energy_in_r2scan_ev": {"mean": 5.41, "standard_deviation": 0.47, "sites": 6}}, {"charge": "0", "sites_by_where_its_carriers_lie": {"on or beside the defect": 6}, "sites_where_it_is_the_lowest_of_the_charges_tried_somewhere_in_the_gap": 3, "sites_by_unpaired_electrons": {"0": 6}, "sites_with_a_new_bond_between_anions": {"C–O": 6}, "bonds_of_the_added_C": {"Ti": {"mean_number": 1.8, "mean_length_angstrom": 2.04}, "Sr": {"mean_number": 1.7, "mean_length_angstrom": 2.66}, "O": {"mean_number": 1.0, "mean_length_angstrom": 1.4}}, "formation_energy_in_r2scan_ev": {"mean": 7.91, "standard_deviation": 0.43, "sites": 6}}, {"charge": "−1", "sites_by_where_its_carriers_lie": {"on or beside the defect": 6}, "sites_where_it_is_the_lowest_of_the_charges_tried_somewhere_in_the_gap": 1, "sites_by_unpaired_electrons": {"1": 6}, "sites_by_element_with_most_spin": {"C": 6}, "spin_on_the_added_C_where_the_state_has_unpaired_electrons": {"mean": 0.76, "standard_deviation": 0.03, "sites": 6}, "bonds_of_the_added_C": {"Sr": {"mean_number": 2.5, "mean_length_angstrom": 2.78}, "Ti": {"mean_number": 1.8, "mean_length_angstrom": 2.05}}, "formation_energy_in_r2scan_ev": {"mean": 10.63, "standard_deviation": 0.39, "sites": 6}}, {"charge": "−2", "sites_where_it_is_the_lowest_of_the_charges_tried_somewhere_in_the_gap": 6, "sites_by_unpaired_electrons": {"0": 6}, "bonds_of_the_added_C": {"Sr": {"mean_number": 2.3, "mean_length_angstrom": 2.74}, "Ti": {"mean_number": 2.0, "mean_length_angstrom": 1.95}}, "formation_energy_in_r2scan_ev": {"mean": 13.22, "standard_deviation": 0.46, "sites": 6}}], "film": {"cells": 6, "atoms_in_a_cell": {"O": 63, "Sr": 21, "Ti": 21}, "atoms_of_all_its_cells_by_number_of_bonds_in_r2scan": {"O": {"2": 2, "3": 56, "4": 251, "5": 65, "6": 4}, "Sr": {"4": 1, "5": 1, "6": 40, "7": 49, "8": 28, "9": 6, "11": 1}, "Ti": {"4": 16, "5": 76, "6": 34}}, "density_in_r2scan_rvv10_g_per_cm3": 4.22, "static_dielectric_constant_in_r2scan": 15.33, "electronic_dielectric_constant_in_r2scan": 3.77, "gap_in_hse06_ev": 4.81, "gap_in_r2scan_ev": 3.46, "cells_found_to_trap_one_hole_stably_with_nothing_added_in_hse06": "6 of 6", "level_of_that_hole_above_valence_edge_in_hse06_ev": {"mean": 0.97, "standard_deviation": 0.1, "sites": 6}, "cells_found_to_trap_one_electron_stably_with_nothing_added_in_hse06": "6 of 6", "level_of_that_electron_above_valence_edge_in_hse06_ev": {"mean": 4.03, "standard_deviation": 0.15, "sites": 6}}, "run_times": ["a batch of r²SCAN relaxations in our DFT code, 197 runs (105 atoms): 13 to 922 s each on 16 vCPUs (AMD EPYC, Intel Xeon).", "a batch of HSE06 relaxations in our DFT code, 50 runs (2 to 105 atoms): 22 to 663 s each on 16 vCPUs (AMD EPYC).", "a batch of HSE06 single points in our DFT code, 6 runs (105 atoms): 518 to 762 s each on 16 vCPUs (AMD EPYC)."]}